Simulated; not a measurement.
{"subject": "ZnO with Cd on 1.39% of the Zn sites (5.9×10²⁰ cm⁻³)", "series": ["Dopants on 1.39% of the Zn sites of ZnO (5.9×10²⁰ cm⁻³)", "Cd on Zn in ZnO"], "host": {"name": "ZnO", "space_group": "P6_3mc", "conventional_vectors_ang": {"a": [3.235, 0.0, 0.0], "b": [-1.618, 2.802, 0.0], "c": [0.0, 0.0, 5.212]}, "about": "Its lattice was relaxed beforehand in our DFT code, with r²SCAN.", "conduction_edge_at": "Γ", "valence_edge_at": "Γ"}, "cell": {"about": "One neutral dopant in a periodic cell with the undoped lattice, so the dopants form an ordered array, all of them substitutional, with no pairs, clusters or compensating defects. It doesn't show whether so much can be dissolved, or how much of it would be active in a real sample. In particular, one neutral dopant can't form a negative DX centre by taking another's electron.", "formula": "Zn71O72Cd", "nearest_dopants_apart_ang": 11.2, "vectors_ang": [[-9.706, -5.604, 0.0], [-9.706, 5.604, 0.0], [0.0, 0.0, -15.635]]}, "structure": {"method": "r²SCAN in VASP 6.6.1 (our patched build), on a k-mesh of 3×3×3, through Γ, with our own optimiser. PBEsol first relaxed 6 starts with no symmetry in a cell of 72 atoms: the dopant on its site, with its neighbours moved out or in, with a bond broken in either of two ways, and shaken. r²SCAN then relaxed the lowest few there, each with the symmetry that it nearly had, and the best once more with no symmetry and a bond stretched. The lowest, and up to three others that might be lower at this concentration, were then relaxed in this cell. A form with less symmetry is taken only if it's lower by about 0.03 eV. In r²SCAN, a dopant whose valence differs from the replaced atom's began with a moment, and unless one is given lost it, or was lower without it. A hybrid's own relaxation, which wasn't run, might trap a carrier that this leaves free.", "site": "Zn site, beside 4 O", "point_group": "3m", "keeps_the_site's_symmetry": true, "dopant's_move_ang": 0.01, "bonds_ang": ["O 2.156", "O 2.156", "O 2.156", "O 2.176"], "the_replaced_atom's_bonds_ang": ["O 1.971", "O 1.971", "O 1.971", "O 1.978"], "atoms_near_the_dopant_ang": ["Cd 0.000 0.000 0.000", "O -1.771 -1.023 -0.683", "O 0.000 2.045 -0.683", "O 1.771 -1.022 -0.683", "O 0.000 0.000 2.176", "O 0.000 0.000 -3.197", "Zn -1.646 -0.950 -2.642", "Zn 0.000 1.900 -2.642", "Zn 1.645 -0.950 -2.642", "Zn -1.644 -0.949 2.661", "Zn 0.000 1.898 2.661", "Zn 1.644 -0.949 2.661", "Zn -3.284 -0.003 0.011", "Zn 1.645 -2.842 0.011", "Zn -1.645 -2.842 0.011", "Zn 1.639 2.846 0.011", "Zn -1.639 2.846 0.011", "Zn 3.284 -0.003 0.011", "O 0.000 -3.725 -0.615", "O 3.226 1.862 -0.615", "O -3.226 1.862 -0.615", "O -3.237 -0.003 1.991", "O 1.621 -2.802 1.991", "O -1.621 -2.802 1.991", "O 1.616 2.805 1.991", "O -1.616 2.805 1.991", "O 3.237 -0.003 1.991"]}, "lattice_strain": {"method": "r²SCAN in VASP 6.6.1 (our patched build): the doped cell's stress, less the undoped cell's and corrected for the plane waves' cutoff and the forces left on its atoms, over the host's stiffness. This is the strain that would free the cell, to first order, averaged over the dopant's orientations. It includes the free carriers' own effect. The bands below are at the undoped lattice, and the gap's further change is the undoped host's under this strain, in r²SCAN.", "known_error": "Against measured lattices, for 17 dopants in Si, Ge, diamond, GaAs, GaSb and two oxides, the median error in the strain over the dopants' density was 0.25 Å³, or 9%, with every sign right, which passed our check. In those oxides, Nb's in SrTiO₃ was 1% too large, and Sn's in In₂O₃ 37% too small. It has no layered host.", "mean_linear_strain_percent": 0.142, "by_axis_percent": {"across c": 0.151, "along c": 0.124}, "linear_strain_over_the_dopants'_density_ang3": 2.42, "gap's_further_change_eV": -0.006}, "bands": {"method": "Each method is a self-consistent run in VASP 6.6.1 (our patched build) on the structure above, with a Gaussian smearing of 0.08 eV and no spin–orbit coupling. Our own script unfolds its orbitals by projecting them on the host's Bloch states. A doped cell's band edge is where most of the weight of the host's edge state has gone, so the dopant's own states may lie in the gap beyond it. Where the dopant splits degenerate states, an edge or valley is the mean of those that fold onto one k-point of the cell. Changes are from the same cell with no dopant, and an edge's own shift is against the mean potential at the cores of the host's atoms beyond the dopant's neighbours. A share on an atom is that of the weight within all the atoms' spheres. Carriers count as free where over half of their orbital (or 35%, if that gives a whole number of them) lies on the host's few states nearest the edge, or nearly all on its nearest dozen, and the edge itself holds some. Two filled orbitals that share one such state evenly count as one. The plane waves reach 430 eV, with the PAW files Cd_GW, O_GW and Zn_GW. The array folds host states near the conduction edge onto each other, and the dopant's self-consistent potential mixes them. The scattering potential is the root-mean-square matrix element between those that first become nearly level, about 0.54 eV from the edge and 0.40 Å⁻¹ apart, times the cell's volume. Where a second band is nearly level at the same wavevector, the mean includes the element with it too, which may be zero by symmetry. In the Born approximation the rate of scattering between them goes as its square. It isn't a mobility, and says nothing of scattering between other states. It's left out where the dopant mixes them strongly with further levels.", "known_error": "For 11 isovalent dopants in tetrahedral hosts and In₂O₃, HSE06's change of gap, with the lattice free, always had the measured sign, and a median error of 0.02 eV, or 18% (15 to 34% in the meta-GGAs). It missed our check on the differences between one host's dopants. In our tests on F in ZnO and Al in Si, a cutoff of 620 eV with finer grids moved the meta-GGAs' change of gap, Fermi level and mass by at most 1%. For Al in 54 atoms of Si, a finer k-mesh moved HSE06's by 3%, 1% and under 1%. The array's shape matters. For 147 dopants in two shapes of cell, scaled to one concentration, r²SCAN's change of gap differed by a median of 0.012 eV (28% of it), and for one in ten by over 0.04 eV, or more than its own size.", "r²SCAN, a meta-GGA": {"k_mesh": "3×3×3, through Γ", "spin": "It was run without spin.", "outcome": "It gives no free carriers.", "undoped_gap_eV": 1.232, "gap_change_eV": -0.023, "conduction_edge": {"shift_eV": -0.015, "weight_kept_percent": 100, "on_the_dopant_percent": 1.7}, "valence_edge": {"shift_eV": 0.008, "weight_kept_percent": 99, "on_the_dopant_percent": 0.4}, "gap_between_the_cell's_filled_and_empty_bands_at_the_k_points_run_eV": 1.208, "conduction_band_at_the_level_that_one_electron_for_each_dopant_would_reach": {"slope_over_the_undoped_band's": 1.0, "with_only_the_seven_nearest_put_down_to_the_array": 1.0, "with_the_array's_own_slowing": 0.99, "weight_kept_percent": 99, "on_the_dopant_percent": 1.6, "mostly_in_its_shell": "s", "on_the_replaced_atom_when_undoped_percent": 0.6}, "scattering_potential_for_electrons_eV_ang3": 40.0}, "TASK, a meta-GGA made for band gaps": {"k_mesh": "3×3×3, through Γ", "spin": "It was run without spin.", "outcome": "It gives no free carriers.", "undoped_gap_eV": 2.066, "gap_change_eV": -0.027, "conduction_edge": {"shift_eV": -0.017, "weight_kept_percent": 100, "on_the_dopant_percent": 2.0}, "valence_edge": {"shift_eV": 0.01, "weight_kept_percent": 99, "on_the_dopant_percent": 0.3}, "gap_between_the_cell's_filled_and_empty_bands_at_the_k_points_run_eV": 2.037, "conduction_band_at_the_level_that_one_electron_for_each_dopant_would_reach": {"slope_over_the_undoped_band's": 1.0, "with_only_the_seven_nearest_put_down_to_the_array": 1.0, "with_the_array's_own_slowing": 0.99, "weight_kept_percent": 99, "on_the_dopant_percent": 2.0, "mostly_in_its_shell": "s", "on_the_replaced_atom_when_undoped_percent": 0.7}, "scattering_potential_for_electrons_eV_ang3": 51.0}, "LAK, a meta-GGA made for gaps and bonding": {"k_mesh": "3×3×3, through Γ", "spin": "It was run without spin.", "outcome": "It gives no free carriers.", "undoped_gap_eV": 1.463, "gap_change_eV": -0.023, "conduction_edge": {"shift_eV": -0.015, "weight_kept_percent": 100, "on_the_dopant_percent": 1.9}, "valence_edge": {"shift_eV": 0.008, "weight_kept_percent": 99, "on_the_dopant_percent": 0.3}, "gap_between_the_cell's_filled_and_empty_bands_at_the_k_points_run_eV": 1.438, "conduction_band_at_the_level_that_one_electron_for_each_dopant_would_reach": {"slope_over_the_undoped_band's": 1.0, "with_only_the_seven_nearest_put_down_to_the_array": 1.0, "with_the_array's_own_slowing": 0.99, "weight_kept_percent": 99, "on_the_dopant_percent": 1.8, "mostly_in_its_shell": "s", "on_the_replaced_atom_when_undoped_percent": 0.7}, "scattering_potential_for_electrons_eV_ang3": 43.0}, "no_result": {"HSE06": "It wasn't run in this cell."}, "agreement": "The methods agree on the number of free carriers. At the undoped lattice the gap narrows in r²SCAN, TASK and LAK."}, "run_times": ["PBEsol relaxation of a doped cell in VASP, 6 runs (72 atoms): 440 to 982 s each on 8 vCPUs (AMD EPYC, Intel Xeon).", "r²SCAN relaxation of a doped cell in VASP, 3 runs (72 to 144 atoms): 1,308 to 6,300 s each on 32 vCPUs (AMD EPYC).", "r²SCAN bands of the doped cell in VASP (144 atoms): 3,360 s on 32 vCPUs (AMD EPYC).", "r²SCAN bands of the undoped cell in VASP (144 atoms): 1,694 s on 32 vCPUs (AMD EPYC).", "TASK bands of the doped cell in VASP (144 atoms): 3,055 s on 32 vCPUs (AMD EPYC).", "TASK bands of the undoped cell in VASP (144 atoms): 2,910 s on 32 vCPUs (Intel Xeon).", "LAK bands of the doped cell in VASP (144 atoms): 3,441 s on 32 vCPUs (AMD EPYC).", "LAK bands of the undoped cell in VASP (144 atoms): 3,335 s on 32 vCPUs (AMD EPYC).", "r²SCAN stress of the doped cell in VASP (144 atoms): 3,329 s on 32 vCPUs (AMD EPYC).", "r²SCAN stress of the undoped cell in VASP (144 atoms): 1,878 s on 32 vCPUs (Intel Xeon)."]}